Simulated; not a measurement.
{"formula": "Ba3Al2HfO8", "space_group": "P-3m1", "property": "large polarons", "method": {"name": "r²SCAN, by Fröhlich's model and Feynman's solution of it, from the band masses, the Born charges and the vibrations at Γ", "program": "dft", "known_error": "In our tests on six simple semiconductors and halides, the electrons' coupling lay within 20% of the value that follows from measurements in five (listed by Devreese, arXiv:cond-mat/0004497) and was half of it in CuCl (whose measured phonon we took from memory), and holes, edges of d or f bands and compounds of Pb, Bi or Po weren't tested."}, "notes": ["Spin–orbit coupling is left out. Where an edge is made of the levels of Hf, other than s levels, it can change that carrier's mass severalfold, and the other values change with the mass.", "Masses are in electron masses, at the polar phonons' energy from each band edge, and α is the Fröhlich coupling. The model leaves out short-range forces, which can trap a carrier whatever its α.", "The remaining notes are on the crystal's structure and ground state.", "The gap in r²SCAN is typically 20 to 30% too narrow, by our tests."], "caution": "Some of these results are doubtful; see the notes after them.", "structure": {"cell": {"a": 5.749, "c": 7.408}, "sites": [["Ba", "1a", 0, 0, 0], ["Ba", "2d", "1/3", "2/3", 0.3196], ["Al", "2d", "1/3", "2/3", 0.7648], ["Hf", "1b", 0, 0, 0.5], ["O", "2d", "1/3", "2/3", 0.9946], ["O", "6i", 0.1688, 0.8312, 0.6674]], "relaxed_in": "r²SCAN", "starting_structure": "a calculated one from the Alexandria database"}, "values": {"electron_frohlich_coupling": null, "electron_polaron_binding_meV": null, "electron_polaron_mass_m_e": null, "hole_frohlich_coupling": null, "hole_polaron_binding_meV": null, "hole_polaron_mass_m_e": null, "mean_longitudinal_polar_phonon_meV": null}, "ground_state": {"method": "r²SCAN", "program": "dft", "energy_above_hull_meV_per_atom": 50, "magnetic_order": "none"}, "notes_on_the_results": {"notes": ["A vibration at Γ is imaginary, at 91i cm⁻¹, so the crystal would distort. That vibration's kinetic energy is 64% O and 34% Ba.", "ε∞ is 3.63. What follows is for the undistorted crystal, and leaves out any vibration that stays imaginary with the long wave's own field. By the others, 1/ε∞ − 1/ε₀, as a mean over directions, is 0.222. The longitudinal polar modes that screen most lie between 19 and 110 meV. One mean stands for them only roughly. Of all this, only ε∞ counts as a value.", "Electrons, at Γ: the conductivity mass is 0.58, and α uses ⟨√m⟩² = 0.59. Summed over the polar modes, α is 2.91, and with a mean phonon of 51 meV the length √(ħ/2mω) is 11.3 Å. The polaron is bound by 155 meV, and its mass is 1.1. None of these numbers for the electrons counts as a value, since the crystal would distort.", "Holes, at K: the conductivity mass is 2.5, and α uses ⟨√m⟩² = 2.6. Summed over the polar modes, α is 6.07, and with a mean phonon of 51 meV the length √(ħ/2mω) is 5.4 Å. The polaron is bound by 347 meV, and its mass is 19. The polaron's binding and mass are unsure, since so strongly coupled a carrier may well trap itself and hop, which a large polaron's model doesn't describe. Another valley at Γ, 0.08 eV further from the gap, is left out. None of these numbers for the holes counts as a value, since the crystal would distort."]}, "run_times": {"this_property": ["r²SCAN DFPT Γ-point phonons, permittivity and Born charges with their ground state (14 atoms, 48 k-points, further k-points of its own for the field's response): 31 s on 16 vCPUs (Intel Xeon).", "r²SCAN single point with band energies, 4 runs (14 atoms, 48 k-points): from 7 s (bands at 3 k-points) to 36 s (bands at 70 k-points) on 4 vCPUs (Intel Xeon), summing to 78 s.", "Together these used 13 vCPU-minutes."]}}